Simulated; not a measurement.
{"series": "surface segregation, as the face changes (dopant: Ga; its sublattice: cation sites; crystal: AlN; cover: none)", "what_changes": "the face", "about": "These values are gathered from the members' own records, and the series may have further members that aren't given here. A pair of members is compared in the methods that have both. The methods disagree on it if two put it in opposite orders, each by more than any stated margin, and it's otherwise too close to tell if one is within that margin. Signs are counted likewise. A percentage is null where the mean size is within the margin. Agreement between methods doesn't show that they're right.", "quantities": [{"quantity": "the segregation energy from a deep layer to the lowest site in the outermost layer of the atoms that it replaces, with any cover left in place, in eV", "methods_and_checks": ["Plane-wave PAW DFT on slabs in VASP 6.6.1, with no zero-point terms. The structures were relaxed with r²SCAN+rVV10, and any other method is a single point on those. This sort of step missed our check against measurements. Against 6 measured segregation enthalpies on Si(001) and Ge(001), r²SCAN+rVV10 was off by 0.29 eV on average (53% of their mean size), and too low in 4. On the same structures the error was 0.30 eV (53%) in HSE06-D3(BJ), 0.26 eV (47%) in rev-vdW-DF2, 0.28 eV (51%) in RPBE. Of 9 differences over 0.3 eV between those cases, r²SCAN+rVV10 had the right sign in 8, and was off by 0.39 eV (72%) on average. The references are all one laboratory's, from growth that may not have reached equilibrium, and no compound was checked. These checks, and any counts of repeated searches, are from calculations in our DFT code, another code. On our DFT code's structures for 81 cases, VASP's barriers and energies differed from that code's by a mean 0.016 eV in r²SCAN+rVV10 (1.4% of their mean size), by 0.009 eV or less in HSE06-D3(BJ) and RPBE (under 1%), and by 0.031 eV in rev-vdW-DF2 (3%). In the 38 quickest of 64 cases that were repeated whole, r²SCAN+rVV10's values differed by a median 0.013 eV (1%). But three of those searches ended with another path or site, and had values up to fourfold, or 1.5 eV, apart. RPBE has no dispersion term, so can put a state that dispersion binds, as it does a large adsorbed molecule, far too high. The methods' agreement is therefore also counted without it. "], "members": [{"member": "(0001)-2×2 with metal adatoms", "r²SCAN+rVV10": -2.46, "HSE06-D3(BJ)": -2.36, "rev-vdW-DF2": -2.43, "RPBE": -2.45}, {"member": "(11-20)", "r²SCAN+rVV10": -0.29, "HSE06-D3(BJ)": -0.31, "rev-vdW-DF2": -0.34, "RPBE": -0.4}], "agreement": {"margin": 0.03, "all methods but RPBE": {"on_each_member's_sign": {"agree": 2, "disagree": 0}, "on_each_pair's_order": {"agree": 1, "disagree": 0}}, "all methods": {"on_each_member's_sign": {"agree": 2, "disagree": 0}, "on_each_pair's_order": {"agree": 1, "disagree": 0}}, "HSE06-D3(BJ) against r²SCAN+rVV10": {"on_each_member's_sign": {"agree": 2, "disagree": 0}, "on_each_pair's_order": {"agree": 1, "disagree": 0}, "mean_difference": 0.04, "mean_absolute_difference_as_percent_of_the_mean_size": 4.4, "mean_absolute_difference_in_changes_between_members_as_percent_of_their_mean_size": 5.5}, "rev-vdW-DF2 against r²SCAN+rVV10": {"on_each_member's_sign": {"agree": 2, "disagree": 0}, "on_each_pair's_order": {"agree": 1, "disagree": 0}, "mean_difference": -0.01, "mean_absolute_difference_as_percent_of_the_mean_size": 2.9, "mean_absolute_difference_in_changes_between_members_as_percent_of_their_mean_size": 3.7}, "RPBE against r²SCAN+rVV10": {"on_each_member's_sign": {"agree": 2, "disagree": 0}, "on_each_pair's_order": {"agree": 1, "disagree": 0}, "mean_difference": -0.05, "mean_absolute_difference_as_percent_of_the_mean_size": 4.4, "mean_absolute_difference_in_changes_between_members_as_percent_of_their_mean_size": 5.5}}}, {"quantity": "the segregation energy from a deep layer to the lowest site in the second outermost layer of the atoms that it replaces, with any cover left in place, in eV", "methods_and_checks": ["Plane-wave PAW DFT on slabs in VASP 6.6.1, with no zero-point terms. The structures were relaxed with r²SCAN+rVV10, and any other method is a single point on those. This sort of step missed our check against measurements. Against 6 measured segregation enthalpies on Si(001) and Ge(001), r²SCAN+rVV10 was off by 0.29 eV on average (53% of their mean size), and too low in 4. On the same structures the error was 0.30 eV (53%) in HSE06-D3(BJ), 0.26 eV (47%) in rev-vdW-DF2, 0.28 eV (51%) in RPBE. Of 9 differences over 0.3 eV between those cases, r²SCAN+rVV10 had the right sign in 8, and was off by 0.39 eV (72%) on average. The references are all one laboratory's, from growth that may not have reached equilibrium, and no compound was checked. These checks, and any counts of repeated searches, are from calculations in our DFT code, another code. On our DFT code's structures for 81 cases, VASP's barriers and energies differed from that code's by a mean 0.016 eV in r²SCAN+rVV10 (1.4% of their mean size), by 0.009 eV or less in HSE06-D3(BJ) and RPBE (under 1%), and by 0.031 eV in rev-vdW-DF2 (3%). In the 38 quickest of 64 cases that were repeated whole, r²SCAN+rVV10's values differed by a median 0.013 eV (1%). But three of those searches ended with another path or site, and had values up to fourfold, or 1.5 eV, apart. RPBE has no dispersion term, so can put a state that dispersion binds, as it does a large adsorbed molecule, far too high. The methods' agreement is therefore also counted without it. "], "members": [{"member": "(0001)-2×2 with metal adatoms", "r²SCAN+rVV10": -0.84, "HSE06-D3(BJ)": -0.79, "rev-vdW-DF2": -0.84, "RPBE": -0.83}, {"member": "(11-20)", "r²SCAN+rVV10": 0.04, "HSE06-D3(BJ)": 0.04, "rev-vdW-DF2": 0.03, "RPBE": 0.01}], "agreement": {"margin": 0.03, "all methods but RPBE": {"on_each_member's_sign": {"agree": 1, "disagree": 0, "too_close_to_tell": 1}, "on_each_pair's_order": {"agree": 1, "disagree": 0}}, "all methods": {"on_each_member's_sign": {"agree": 1, "disagree": 0, "too_close_to_tell": 1}, "on_each_pair's_order": {"agree": 1, "disagree": 0}}, "HSE06-D3(BJ) against r²SCAN+rVV10": {"on_each_member's_sign": {"agree": 2, "disagree": 0}, "on_each_pair's_order": {"agree": 1, "disagree": 0}, "mean_difference": 0.025, "mean_absolute_difference_as_percent_of_the_mean_size": 5.7, "mean_absolute_difference_in_changes_between_members_as_percent_of_their_mean_size": 5.7}, "rev-vdW-DF2 against r²SCAN+rVV10": {"on_each_member's_sign": {"agree": 1, "disagree": 0, "too_close_to_tell": 1}, "on_each_pair's_order": {"agree": 1, "disagree": 0}, "mean_difference": -0.005, "mean_absolute_difference_as_percent_of_the_mean_size": 1.1, "mean_absolute_difference_in_changes_between_members_as_percent_of_their_mean_size": 1.1}, "RPBE against r²SCAN+rVV10": {"on_each_member's_sign": {"agree": 1, "disagree": 0, "too_close_to_tell": 1}, "on_each_pair's_order": {"agree": 1, "disagree": 0}, "mean_difference": -0.01, "mean_absolute_difference_as_percent_of_the_mean_size": 4.5, "mean_absolute_difference_in_changes_between_members_as_percent_of_their_mean_size": 4.5}}}]}